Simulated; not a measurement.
{"formula": "AlRhO4", "space_group": "I4_1md", "property": "band gap", "method": {"name": "HSE06, without phonons or spin–orbit coupling", "program": "dft", "known_error": "In our one test on a magnet of a 4d or 5d metal HSE06's gap was about 2 eV wider than the measured one, and in 44 magnetic insulators of 3d metals it missed by 0.7 eV on average."}, "notes": ["Whether the gap is direct is judged in the zone of the magnetic cell, which is twice as large as the crystal's primitive cell and folds its bands.", "An atomic sphere holds only a third to three quarters of a 4d or 5d ion's spin.", "The remaining notes are on the crystal's structure and ground state.", "Without a U, r²SCAN can turn an insulating oxide or halide with moments into a metal.", "r²SCAN can give a metal moments that are too large, or that the real one lacks, and can choose the wrong order."], "caution": "Some of these results are doubtful; see the notes after them.", "structure": {"cell": {"a": 6.265, "c": 5.898}, "sites": [["Al", "4a", 0, 0, 0], ["Rh", "4a", 0, 0, 0.4871], ["O", "8b", 0, 0.1939, 0.7482], ["O", "8b", 0, 0.1989, 0.2347]], "relaxed_in": "r²SCAN", "starting_structure": "a calculated one from the Alexandria database"}, "values": {"band_gap_eV": 0.86, "gap_type": "indirect", "least_direct_gap_eV": 0.93, "sizes_of_the_largest_moments_within_atomic_spheres_μB": {"Rh": 0.81, "O": 0.2}}, "ground_state": {"method": "r²SCAN", "program": "dft", "energy_above_hull_meV_per_atom": 73, "band_gap_eV": 0.0, "magnetic_order": "antiferromagnetic"}, "notes_on_the_results": {"notes": ["HSE06 can hold up moments and open a false gap in a compound of a 4d or 5d metal that is really a metal, as many ruthenates and molybdates are.", "The structure was relaxed as a metal's, since r²SCAN leaves it no gap.", "The remaining notes are on the crystal's structure and ground state.", "The ground state leaves out spin–orbit coupling, which is strong on Rh, and can change or remove the moments, and with them the order and any gap."]}, "run_times": {"this_property": ["HSE06 single point with band energies, 5 runs (24 atoms, 75 k-points, spin-polarised): from 75 s (bands at 5 k-points) to 2.3 min (bands at 8 k-points) on 16 vCPUs (AMD EPYC), summing to 9.3 min.", "PBEsol+U single point (24 atoms, 16 k-points, spin-polarised): 14 s on 4 vCPUs (AMD EPYC).", "HSE06 single point (24 atoms, 75 k-points, spin-polarised): 1.8 min on 16 vCPUs (AMD EPYC).", "Together these used 3.0 vCPU-hours."]}}